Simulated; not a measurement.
{"material": "amorphous SiO₂/largely crystalline HfO₂ with an oxide layer of 50% Ra and 50% Zr, at 10.9×10¹⁴ cations/cm²", "family": "thinner and thicker dipole layers between amorphous silica and largely crystalline hafnia", "design": {"dopant": "Ra", "codopant": "Zr", "share": 50, "cations": 12}, "added_cations_1e14_per_cm2": {"Ra": 5.44, "Zr": 5.44}, "method": "Learned potentials made this structure. NEP89 quenched the two films, and PET-MAD relaxed them, and then, with every mass set to 25 u, melted the middle of the stack at 5000 K, held it at 3200 K for 4.5 ps, cooled it to 1400 K in 9 ps and then to 100 K, and relaxed it. r²SCAN in our DFT code at 500 eV (PAW, Γ point, dipole correction) then relaxed it for up to 12 steps, towards 0.12 eV/Å. Atoms tagged 0 stayed where the potentials put them, and those tagged 2 moved as one body. The undoped stacks' and crystalline oxides' values were calculated beforehand in our DFT code, with the same PAW files. A threshold shift is the vacuum step of a blank, which is the same stack with a layer of HfO₂, less this stack's. The blank's layer has as many cations as this one. What HSE06 adds to the blank is taken from a blank with eight. No cell was tested for whether bonds still join the silica to the hafnia.", "check_against_measurements": {"summary": "At these doses this method failed its check, on La, Al and Y. With 4 cations their shifts from the blank were 0.165 V off (root mean square), where predicting no shift gives 0.166, and with 12 they were 0.37 V off, against 0.29. From the stack with no layer, which wasn't the check's zero, they were 0.05 and 0.20 V off. At both doses the three came out in the measured order, and differences between them were 0.04 and 0.31 V off, against 0.26 and 0.47 for predicting none. The measured values were interpolated or scaled from other doses. The other elements, and the gap, thickness and energy, are unchecked.", "properties": {}}, "limits": "There is no silicon channel, gate metal or fixed charge, and the layer was put at the interface by hand. The potentials have no explicit long-range electrostatics. PET-MAD's energies favour large dipoles more than r²SCAN's do, so it probably exaggerates differences between layers. The slab's free faces can set its gap. The melt's height is fixed by an assumed volume for each oxide, which the added thickness mostly repeats.", "zero_of_the_shifts": "The blank only adds HfO₂ to HfO₂, which should shift nothing, yet its vacuum step lies 0.41 ± 0.05 V from that of the stack with no layer, for an unknown cause. So the zero of these shifts is unsure by about that much, and those from the blank were mostly more negative than the measured ones.", "cells": 127, "threshold_shift_V": {"mean": -0.946, "standard_error": 0.072}, "added_thickness_angstrom": {"mean": 4.781, "standard_error": 0.024}, "slab_gap_r2SCAN_plus_HSE06_opening_eV": {"mean": 4.644, "standard_error": 0.051}, "energy_per_cation_from_crystalline_oxide_eV": {"mean": -0.462, "standard_error": 0.024}, "single_cells_shifts_V": [-0.1, -0.58, -0.26, -0.5, -1.54, -0.15, 0.14, -0.84, -0.6, -0.9, -0.32, -2.6, -0.5, -1.4, -0.15, -1.39, 0.04, -1.42, -1.17, -0.68, -1.5, -0.61, -0.48, -1.63, -2.38, -0.58, -1.31, -1.57, 0.8, -0.01, -1.76, -0.66, -0.81, -2.07, -1.64, -1.22, -1.48, -1.01, -0.96, -0.93, 0.06, -2.2, 0.06, -1.9, -1.62, -0.12, -1.48, 0.42, 0.6, -1.94, -0.96, -0.91, -2.81, 0.4, -0.63, -1.32, -0.96, -1.63, -0.6, -1.04, -1.62, 0.63, -2.41, -0.43, -1.2, 0.12, -0.97, -0.65, -1.67, -0.31, -0.95, -1.38, 0.82, -0.63, -1.66, -1.32, -1.12, -1.72, -1.55, -0.45, -0.29, -0.8, -0.98, -2.66, -0.23, 0.84, -1.66, -0.73, -1.09, -0.17, -1.41, 0.08, -1.1, -1.8, -1.79, -1.04, -2.0, -0.96, -0.99, -1.05, -0.34, -0.81, -1.12, -2.15, -0.86, 0.45, -1.03, -2.23, -1.78, -1.34, -1.67, 0.35, -1.53, 0.17, -2.26, -0.43, -1.07, -1.69, -0.19, 0.69, -0.56, -0.56, 0.02, -2.65, -1.57, -1.17, -1.24], "report": "Means over 127 cells, each ± its standard error. Learned potentials melted, quenched and relaxed them, and r²SCAN relaxed their middles further.\nLeft out: 1 because an atom of the melt reached an outer face.\nThreshold shift from the blank: −0.95 ± 0.07 V. Single cells scatter by 0.81 V, with quartiles of −1.54, −0.97 and −0.43 V.\nThat is a dipole of −0.23 ± 0.02 D for each added cation, counted positive where the hafnia's side is positive.\nFrom the stack with no layer, the shift would be −0.53 ± 0.09 V. At this dose that zero came nearer the measurements, on the three elements that were compared.\nFormal ionic charges on the same atoms, with no electronic screening, would give −1.89 ± 0.36 V from the blank.\nIn 4 of the cells, HSE06 at fixed atoms moves the shift by −0.01 ± 0.01 V. That isn't included.\nNo measured shift was compared for Ra.\nNo measured shift was compared for Zr.\nRa: effective coordination number 6.3, with Ra–O bonds of 2.82 Å. Of its oxygens, 27% also bind Si and 59% Hf. Its depths have a standard deviation of 2.3 Å.\nZr: effective coordination number 4.9, with Zr–O bonds of 2.06 Å. Of its oxygens, 37% also bind Si and 41% Hf. Its depths have a standard deviation of 2.2 Å.\nAgainst the stack with no layer, Si–O–Si bridges change by −1.2 ± 0.2 a cell, and oxygens on just one Si by +2.4 ± 0.3. Against the blank, whose HfO₂ itself opens about two bridges, they change by +1.1 ± 0.2 and −2.3 ± 0.4.\nThickness added to the stack with no layer: +4.78 ± 0.02 Å. The melt was held 4.60 Å taller, by an assumed 42.3 Å³ for each added cation with its oxygen, so this thickness mostly repeats an input.\nGap of the whole slab: 4.64 ± 0.05 eV, against 5.10 in the blank. It is r²SCAN's mean of 3.68 eV, plus the 0.97 eV that HSE06 adds in 4 of the cells.\nIn r²SCAN the highest filled state lies 94% on O, with 22% in the two unmelted outer layers. In r²SCAN the lowest empty state lies 49% on O, 21% on Hf, 16% on Zr, 9% on Ra, 5% on Si, with 32% in the two unmelted outer layers. A state's shares are as our DFT code divides it among the atoms, and another division would give other shares.\nEnergy to take in a cation from RaO (space group 225, relaxed in r²SCAN in VASP) and ZrO₂ (space group 14, relaxed in r²SCAN in VASP): −0.46 ± 0.02 eV. It includes what the fast quench leaves in the glass.\nThe blank's layer has as many cations as this one. What HSE06 adds to the blank is taken from a blank with eight. No cell was tested for whether bonds still join the silica to the hafnia.\nr²SCAN's root mean square force on the melted atoms was 0.46 eV/Å before it relaxed them. The largest force left in a cell has a median of 0.11 eV/Å, and is at most 1.92.", "run_times": ["melt and quench of 2 cells with the learned potential PET-MAD, 64 runs (174 atoms): 2,303 to 6,166 s each on 4 vCPUs (AMD EPYC, Intel Xeon).", "r²SCAN relaxation in our DFT code, 127 runs (174 atoms): 258 to 2,136 s each on 16 vCPUs (AMD EPYC, Intel Xeon).", "HSE06 single point in our DFT code, 4 runs (174 atoms): 678 to 1,135 s each on 16 vCPUs (AMD EPYC)."]}